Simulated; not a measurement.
{"formula": "Y7Co4InGe12", "space_group": "P4/m", "property": "electric field gradients and quadrupole couplings", "method": {"name": "r²SCAN", "program": "dft", "known_error": "In our tests on 74 crystals, 83 quadrupole couplings of various elements lay typically 10% from the measured ones, and within 25% four times in five, though small ones can be far off."}, "notes": ["The gradients are for atoms at rest. Vzz is the tensor's principal value of largest size. A coupling is the size of eQVzz/h, for the isotope's tabulated quadrupole moment Q (Stone, IAEA, INDC(NDS)-0833, 2021). A site's number counts its element's sites in the structure's order.", "Spin–orbit coupling is left out, which can move the gradients at and beside In. In our tests it moved some heavy elements' by next to nothing, and Bi's in Bi₂Se₃ by over half."], "structure": {"cell": {"a": 10.344, "c": 4.179}, "sites": [["Y", "1a", 0, 0, 0], ["Y", "2f", 0, 0.5, 0.5], ["Y", "4k", 0.3211, 0.3259, 0.5], ["Co", "4j", 0.1171, 0.7231, 0], ["In", "1c", 0.5, 0.5, 0], ["Ge", "4j", 0.1123, 0.2864, 0], ["Ge", "4j", 0.2122, 0.5153, 0], ["Ge", "4k", 0.0644, 0.8032, 0.5]], "relaxed_in": "r²SCAN", "starting_structure": "a guess, made by putting other elements into another crystal's structure, and relaxing or resizing it with learned potentials"}, "values": {"sites": {"Y1": {"Vzz_1e21_V_per_m2": 2.41, "asymmetry": 0.0}, "Y2": {"Vzz_1e21_V_per_m2": -1.91, "asymmetry": 0.3}, "Y3": {"Vzz_1e21_V_per_m2": -2.91, "asymmetry": 0.74}, "Co": {"Vzz_1e21_V_per_m2": 3.4, "asymmetry": 0.41, "isotope": "59Co", "quadrupole_coupling_size_MHz": 34.6, "highest_NQR_line_MHz": 7.28}, "In": {"Vzz_1e21_V_per_m2": -11.0, "asymmetry": 0.0, "Vzz_axis": "along c", "isotope": "115In", "quadrupole_coupling_size_MHz": 205, "highest_NQR_line_MHz": 34.1}, "Ge1": {"Vzz_1e21_V_per_m2": -11.0, "asymmetry": 0.19, "isotope": "73Ge", "quadrupole_coupling_size_MHz": 52.2, "highest_NQR_line_MHz": 8.68}, "Ge2": {"Vzz_1e21_V_per_m2": 8.99, "asymmetry": 0.55, "isotope": "73Ge", "quadrupole_coupling_size_MHz": 42.6, "highest_NQR_line_MHz": 6.92}, "Ge3": {"Vzz_1e21_V_per_m2": 19.6, "asymmetry": 0.17, "isotope": "73Ge", "quadrupole_coupling_size_MHz": 93.1, "highest_NQR_line_MHz": 15.5}}}, "ground_state": {"method": "r²SCAN", "program": "dft", "energy_above_hull_meV_per_atom": 0, "magnetic_order": "none"}, "notes_on_the_results": {"notes": ["By Löwdin's projections, In's p orbital along the axis of Vzz holds 0.91 electrons, and the two across it 0.66 each on average. These counts move charge from anions to cations, so they compare only between sites with like neighbours, and to about 0.03 electron. In our tests such counts followed large changes of a gradient, but not always those of about 10%.", "At Y1, Y2, Y3, Co, Ge1, Ge2 and Ge3, a coarser mesh of k-points may change the gradient by up to a quarter, or by 0.04 × 10²¹ V/m² where it is small."]}, "run_times": {"this_property": ["r²SCAN single point with electric field gradients, 2 runs (24 atoms): 17 s (192 k-points) and 26 s (396 k-points) on 16 vCPUs (AMD EPYC).", "r²SCAN single point (24 atoms, 192 k-points): 49 s on 16 vCPUs (Intel Xeon).", "Together these used 25 vCPU-minutes."]}}